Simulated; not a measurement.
{"formula": "Y2ZrInN", "space_group": "P4/mmm", "property": "electric field gradients and quadrupole couplings", "method": {"name": "r²SCAN", "program": "dft", "known_error": "In our tests on 74 crystals, none a known magnet or with a U, 83 quadrupole couplings lay typically 10% from the measured ones, but small ones can be far off, and in four salts with nearly degenerate d orbitals Fe's Mössbauer splittings were mostly 1.6 to 3 times too large."}, "notes": ["The gradients are for atoms at rest. Vzz is the tensor's principal value of largest size. A coupling is the size of eQVzz/h, for the isotope's tabulated quadrupole moment Q (Stone, IAEA, INDC(NDS)-0833, 2021).", "Spin–orbit coupling is left out, which can move the gradients at and beside In. In our tests it moved some heavy elements' by next to nothing, and Bi's in Bi₂Se₃ by over half.", "The gradients are those of the magnetic state, whose order, uneven filling of the orbitals or slight distortion can give a site a gradient or an asymmetry that the structure's symmetry forbids. Where it makes a site's atoms differ, the largest is given. An NQR line leaves out the hyperfine field of that order, which would split it.", "The remaining notes are on the crystal's structure and ground state.", "r²SCAN can give a metal moments that are too large, or that the real one lacks, and can choose the wrong order."], "caution": "Some of these results are doubtful; see the notes after them.", "structure": {"cell": {"a": 4.839, "c": 4.474}, "sites": [["Y", "2e", 0, 0.5, 0.5], ["Zr", "1a", 0, 0, 0], ["In", "1c", 0.5, 0.5, 0], ["N", "1b", 0, 0, 0.5]], "relaxed_in": "r²SCAN", "starting_structure": "a calculated one from the Alexandria database"}, "values": {"sites": {"Y": {"Vzz_1e21_V_per_m2": -11.5, "asymmetry": 0.33}, "Zr": {"Vzz_1e21_V_per_m2": -22.2, "asymmetry": 0.0, "isotope": "91Zr", "quadrupole_coupling_size_MHz": 94.7, "highest_NQR_line_MHz": 28.4}, "In": {"Vzz_1e21_V_per_m2": -4.42, "asymmetry": 0.0, "Vzz_axis": "along c", "isotope": "115In", "quadrupole_coupling_size_MHz": 82.5, "highest_NQR_line_MHz": 13.7}, "N": {"Vzz_1e21_V_per_m2": -1.72, "asymmetry": 0.0, "isotope": "14N", "quadrupole_coupling_size_MHz": 0.849, "highest_NQR_line_MHz": 0.637}}}, "ground_state": {"method": "r²SCAN", "program": "dft", "energy_above_hull_meV_per_atom": 65, "magnetic_order": "antiferromagnetic"}, "notes_on_the_results": {"notes": ["By Löwdin's projections, In's p orbital along the axis of Vzz holds 0.92 electrons, and the two across it 0.89 each on average. These counts move charge from anions to cations, so they compare only between sites with like neighbours, and to about 0.03 electron. In our tests an imbalance of under 0.2 electron followed the gradient poorly.", "At Y, Zr and N, a coarser mesh of k-points may change the gradient by up to a quarter, or by 0.04 × 10²¹ V/m² where it is small."]}, "run_times": {"this_property": ["r²SCAN single point with electric field gradients, 2 runs (10 atoms, spin-polarised): 18 s (882 k-points) and 35 s (1,944 k-points) on 16 vCPUs (AMD EPYC).", "r²SCAN single point (10 atoms, 400 k-points, spin-polarised): 43 s on 4 vCPUs (AMD EPYC).", "Together these used 17 vCPU-minutes."]}}